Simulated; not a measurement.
{"formula": "CoO2H", "space_group": "R-3m", "property": "spin–orbit splittings at the band edges", "method": {"name": "r²SCAN with spin–orbit coupling", "program": "dft", "known_error": "In our tests on 11 semiconductors with no atom heavier than tellurium, r²SCAN's split-off energies were typically 5% under the measured ones (in Carrier and Wei, arXiv:cond-mat/0403409), while its gaps are usually too narrow, and its spin splittings have had only one test against measurement (Sakano et al., arXiv:1205.3005)."}, "notes": ["The bands, and so the gap, were made self-consistent with spin–orbit coupling, with no atom moved.", "The crystal has an inversion, which with time reversal keeps every level twofold, so no band's spins are split.", "Coordinates of k are in the reciprocal axes of the conventional cell.", "The remaining notes are on the crystal's structure and ground state.", "A real form can lie above another if it is made at high pressure or temperature. DFT can also misrank two forms, as r²SCAN puts rutile above anatase, and hcp Co above bcc.", "In a compound of low-spin Fe, Co or Ni without moments, the gap in r²SCAN+U can be too wide as well as too narrow."], "caution": "The crystal's structure or ground state is in some doubt; see the notes after the results.", "values": {"r²SCAN_gap_without_the_coupling_eV": 1.68, "r²SCAN_gap_with_the_coupling_eV": 1.67, "valence_top_at": "near k = (0, 0.15, 1.42)", "conduction_bottom_at": "near k = (0, 0.29, 0.96)", "valence_spin_splitting_meV": 0, "valence_spin_splitting_coefficient_α_eV_Å": 0, "conduction_spin_splitting_meV": 0, "conduction_spin_splitting_coefficient_α_eV_Å": 0}, "structure": {"cell": {"a": 2.849, "c": 12.951}, "sites": [["Co", "3a", 0, 0, 0], ["O", "6c", 0, 0, 0.4074], ["H", "3b", 0, 0, 0.5]], "relaxed_in": "r²SCAN+U (U = 2.3 eV on Co)", "starting_structure": "a calculated one from the Materials Project"}, "ground_state": {"method": "r²SCAN+U", "program": "dft", "energy_above_hull_meV_per_atom": 8, "magnetic_order": "none"}, "notes_on_the_results": {"notes": ["Without the coupling, neither edge is a threefold level that lies clear of the other bands, so no split-off energy is given.", "The remaining notes are on the crystal's structure and ground state.", "The crystal lies 8 meV per atom above another structure of this formula, one from our own calculations in space group P2_1/m."]}, "run_times": {"this_property": ["r²SCAN single point, 2 runs (4 atoms): 3 s (320 k-points) and 6 s (1,323 k-points) on 4 vCPUs (AMD EPYC).", "r²SCAN single point with band energies, 3 runs (4 atoms, 320 k-points): from 4 s (bands at 47 k-points) to 6 s (bands at 215 k-points) on 4 vCPUs (AMD EPYC), summing to 14 s.", "r²SCAN+SOC single point with band energies (4 atoms, 320 k-points, with a search for the band edges over many further k-points): 8 s on 4 vCPUs (AMD EPYC).", "Together these used 2.1 vCPU-minutes."]}}